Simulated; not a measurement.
{"formula": "Nb2Rh2GaSb", "space_group": "I-42d", "property": "surface energy and band edges", "of": {"face": "(1 0 1)", "terminations": ["half a plane of Rh, with NbSb at 0.69 Å, Rh at 1.38 Å and NbGa at 2.05 Å beneath it as cut", "half a plane of Rh, with NbSb at 0.69 Å, Rh at 1.38 Å and NbGa at 2.05 Å beneath it as cut"]}, "method": {"name": "r²SCAN on a slab, with HSE06 for the band edges that are marked so", "program": "dft", "known_error": "In our tests on ten faces, ionisation energies were on average 0.4 eV off in HSE06 and 0.8 in r²SCAN, and up to 1.1 and 1.7 too low (MgO), and seven faces' affinities 0.3 and 0.4 eV off on average, and up to 0.9 and 1.2; the surface energy is untested."}, "notes": ["The band edges given are the crystal's own.", "The surface stress is rough: in our test on one face of a metal, it went from 0.8 to 1.9 N/m with the mesh and the thickness.", "The cut leaves half of one plane on each side, and a face that ends in a whole plane can have very different values.", "The cut breaks 9.7 Nb–Rh (2.57 to 2.68 Å), 9.7 Nb–Sb (3.04 to 3.10 Å), 7.3 Rh–Sb (2.64 Å), 4.9 Nb–Ga (3.04 Å) and 2.4 Rh–Ga (2.61 Å) bonds per nm², for the two new faces together.", "The slab's two sides end in the same planes, but their atoms may lie differently, so its energy and stress are their means, and any pair of numbers has one for each.", "The slab is bare and stoichiometric. A learned potential (PET-OMat) chose its cut and starting positions, from which r²SCAN relaxed it, with its middle held. A reconstruction may have been missed.", "The values leave out spin–orbit coupling.", "The remaining notes are on the crystal's structure and ground state.", "In an intermetallic compound, boride, carbide or silicide of a transition metal, the gap in r²SCAN can be too wide as well as too narrow."], "caution": "Some of these results are doubtful; see the notes after them.", "values": {"mean_surface_energy_J_per_m2": 2.09, "ionisation_energy_eV": [4.37, 4.38], "electron_affinity_eV": [3.86, 3.87], "ionisation_energy_hse06_eV": [4.51, 4.54], "electron_affinity_hse06_eV": [3.61, 3.64], "work_function_eV": [4.08, 4.09], "mean_tensile_surface_stress_averaged_over_directions_N_per_m": 3.0, "outer_atoms_move_out_from_slab_middle_A": [{"Rh": -0.24}, {"Rh": -0.23}]}, "structure": {"cell": {"a": 6.069, "c": 12.111}, "sites": [["Nb", "8c", 0, 0, 0.2441], ["Rh", "8d", 0.2461, 0.25, 0.125], ["Ga", "4a", 0, 0, 0], ["Sb", "4b", 0, 0, 0.5]], "relaxed_in": "r²SCAN", "starting_structure": "a calculated one from the Open Quantum Materials Database", "slab": {"atoms": 72, "thickness_A": 16.3, "surface_cell": {"a": 7.42, "b": 11.35, "gamma": 102.5}}}, "ground_state": {"method": "r²SCAN", "program": "dft", "energy_above_hull_meV_per_atom": 3, "magnetic_order": "none"}, "notes_on_the_results": {"notes": ["The slab has no gap, because its faces have states of their own or charge passes between them. Moments or a larger reconstruction could open a gap and lower the energy.", "The band edges in HSE06 rest on its gap for the crystal, of 0.90 eV. In our tests on eight semiconductors of Ru or Ir, HSE06's gaps were 0.3 eV wider than measured on average, and r²SCAN's were the nearer in six.", "HSE06 was run on a mesh that is coarse for a slab with no gap, so its band edges are less sure.", "Another cut of this face gives 2.1 J/m², as the mean of its two sides.", "Another cut of this face gives 2.1 J/m²."]}, "run_times": {"this_property": ["The learned potential PET-OMat, first guess at the structure, which DFT may not use (12 atoms): 11 s on 4 vCPUs (AMD EPYC).", "The learned potential PET-OMat, screening and relaxations of candidate slabs, 4 runs (at most 128 atoms): from 30 s (1 face) to 3.9 min (13 faces) on 16 vCPUs, summing to 6.2 min.", "r²SCAN relaxation in a fixed cell, 18 runs (cell with vacuum): from 22 s (24 atoms, 16 k-points, 7 steps) to 5.6 min (72 atoms, 20 k-points, 6 steps) on 16 vCPUs, summing to 25 min.", "r²SCAN single point, 28 runs: from 12 s (24 atoms, 12 k-points, cell with vacuum) to 5.7 min (72 atoms, 36 k-points, cell with vacuum) on 16 vCPUs, summing to 41 min.", "r²SCAN single point, 4 runs: from 31 s (24 atoms, 16 k-points, cell with vacuum) to 43 s (12 atoms, 140 k-points) on 4 vCPUs, summing to 2.4 min.", "r²SCAN single point with band energies, 2 runs (cell with vacuum): 3.7 min (72 atoms, 36 k-points, bands at 14 k-points) and 4.5 min (60 atoms, 64 k-points, bands at 20 k-points) on 16 vCPUs (AMD EPYC).", "r²SCAN single point with band energies (12 atoms, 75 k-points, bands at 1 k-point): 9 s on 4 vCPUs (AMD EPYC).", "HSE06 single point with band energies (12 atoms, 75 k-points, bands at 3 k-points): 47 s on 16 vCPUs (AMD EPYC).", "HSE06 single point, 6 runs (cell with vacuum): from 1.7 min (24 atoms, 12 k-points) to 9.4 min (48 atoms, 8 k-points) on 16 vCPUs, summing to 22 min.", "Together these used 28 vCPU-hours.", "These runs were for 6 cuts of its faces together."]}}